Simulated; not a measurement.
{"formula": "Ni2GaAs", "space_group": "P2_1/c", "property": "Bader charges", "method": {"name": "r²SCAN, with Bader's analysis of the density", "program": "our DFT code", "known_error": "In our tests on over 100 crystals, our DFT code's and VASP's mean charges of an element differed by 0.01 e in the median, and by about 0.3 e at most, in perchlorates, where our DFT code's match a calculation with all the electrons."}, "notes": ["Sites are numbered by element in the order of the structure's list, and are given only where an element's atoms differ by 0.05 e or more.", "A Bader charge is not an oxidation state: in a salt it's usually smaller, and in an alloy it also counts how the atoms share the space.", "Our own script averages the atoms' charges, and gives any maximum of the density on a bond between two like atoms of a non-metal or metalloid to those atoms.", "Electrons between the atoms, as in an electride, count as an atom's unless the density has a maximum there."], "values": {"mean_charges_e": {"Ni": -0.1, "Ga": 0.39, "As": -0.2}, "charges_of_unlike_sites_e": {"Ni1": -0.01, "Ni2": -0.18}, "mean_basin_volumes_Å3": {"Ni": 11.9, "Ga": 13.6, "As": 16.1}}, "structure": {"cell": {"a": 7.017, "b": 5.748, "c": 5.32, "beta": 90.3}, "sites": [["Ni", "4e", 0.1088, 0.1966, 0.4934], ["Ni", "4e", 0.3624, 0.6883, 0.0048], ["Ga", "4e", 0.3801, 0.1052, 0.1947], ["As", "4e", 0.1354, 0.5759, 0.3091]], "relaxed_in": "r²SCAN", "starting_structure": "a calculated one from the Alexandria database"}, "ground_state": {"method": "r²SCAN", "program": "our DFT code", "energy_above_hull_meV_per_atom": 26, "magnetic_order": "none"}, "run_times": {"this_property": ["Our DFT code, r²SCAN single point with Bader charges (16 atoms, 420 k-points): 31 s on 16 vCPUs (Intel Xeon)."]}}